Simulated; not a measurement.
{"formula": "C14H24Si2", "space_group": "C2/m", "property": "spin–orbit splittings at the band edges", "method": {"name": "r²SCAN with spin–orbit coupling", "program": "dft", "known_error": "In our tests on 11 semiconductors with no atom heavier than tellurium, r²SCAN's split-off energies were typically 5% under the measured ones (in Carrier and Wei, arXiv:cond-mat/0403409), while its gaps are usually too narrow, and its spin splittings have had only one test against measurement (Sakano et al., arXiv:1205.3005)."}, "notes": ["The bands, and so the gap, were made self-consistent with spin–orbit coupling, with no atom moved.", "The crystal has an inversion, which with time reversal keeps every level twofold, so no band's spins are split.", "Coordinates of k are in the reciprocal axes of the conventional cell.", "The remaining notes are on the crystal's structure and ground state.", "In a crystal of molecules, the gap in r²SCAN+rVV10 was typically 35 to 45% narrower than by G₀W₀ in our tests."], "structure": {"cell": {"a": 13.772, "b": 10.44, "c": 5.53, "beta": 107.4}, "sites": [["Si", "4i", 0.1559, 0, 0.8725], ["C", "4g", 0, 0.3665, 0], ["C", "4i", 0.0377, 0, 0.9635], ["C", "4i", 0.2624, 0, 0.1739], ["C", "8j", 0.0449, 0.4333, 0.2234], ["C", "8j", 0.1582, 0.1482, 0.6852], ["H", "4g", 0, 0.2625, 0], ["H", "4i", 0.3361, 0, 0.1375], ["H", "8j", 0.0792, 0.3817, 0.3982], ["H", "8j", 0.1027, 0.1429, 0.4969], ["H", "8j", 0.1415, 0.2325, 0.7829], ["H", "8j", 0.2338, 0.1609, 0.6622], ["H", "8j", 0.2419, 0.4155, 0.7135]], "relaxed_in": "r²SCAN+rVV10", "starting_structure": "a measured one from the Crystallography Open Database"}, "values": {"r²SCAN_gap_without_the_coupling_eV": 4.87, "r²SCAN_gap_with_the_coupling_eV": 4.87, "valence_top_at": "zone-boundary point k = (0.5, 0.5, −0.5)", "conduction_bottom_at": "zone-boundary point k = (0.5, 0.5, 0)", "valence_spin_splitting_meV": 0, "valence_spin_splitting_coefficient_α_eV_Å": 0, "conduction_spin_splitting_meV": 0, "conduction_spin_splitting_coefficient_α_eV_Å": 0}, "ground_state": {"method": "r²SCAN+rVV10", "program": "dft", "energy_above_hull_meV_per_atom": 114, "magnetic_order": "none"}, "notes_on_the_results": {"notes": ["Without the coupling, neither edge is a threefold level that lies clear of the other bands, so no split-off energy is given.", "The remaining notes are on the crystal's structure and ground state.", "Its volume ends 8% smaller than in the measured structure from which it began. The calculation leaves out thermal and zero-point expansion."]}, "run_times": {"this_property": ["r²SCAN single point (40 atoms, 30 k-points): 11 s on 4 vCPUs (Intel Xeon).", "r²SCAN single point (40 atoms, 96 k-points): 7 s on 16 vCPUs (AMD EPYC).", "r²SCAN single point with band energies, 2 runs (40 atoms, 30 k-points): 9 s (bands at 55 k-points) and 11 s (bands at 81 k-points) on 16 vCPUs (AMD EPYC).", "r²SCAN+SOC single point with band energies (40 atoms, 30 k-points, with a search for the band edges over many further k-points): 15 s on 16 vCPUs (AMD EPYC).", "Together these used 12 vCPU-minutes."]}}